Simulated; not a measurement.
{"formula": "BeZnGe2As4", "space_group": "I-42m", "property": "refractive index and optical absorption", "method": {"name": "r²SCAN by independent particles, moved to HSE06's gap, without excitons, local fields, phonons or spin–orbit coupling", "program": "dft", "known_error": "In our tests on 54 crystals with direct gaps over 1.2 eV, it missed the refractive index measured below the gap by 3% on average, while Abbe numbers were about a quarter too high, and absorption near the edge was often only half the measured."}, "caution": "Some of these results are doubtful; see the notes after them.", "structure": {"cell": {"a": 5.537, "c": 10.988}, "sites": [["Be", "2a", 0, 0, 0], ["Zn", "2b", 0, 0, 0.5], ["Ge", "4d", 0, 0.5, 0.25], ["As", "8i", 0.2367, 0.2367, 0.1157]], "relaxed_in": "r²SCAN", "starting_structure": "a calculated one from the Alexandria database"}, "values": {"refractive_index_at_long_wavelengths": 3.5, "electronic_permittivity": 12.3, "refractive_index_at_589_nm": 4.0, "refractive_index_at_589_nm_by_polarisation": {"across c": 3.93, "along c": 4.14}, "birefringence_at_long_wavelengths": 0.053, "birefringence_at_589_nm": 0.21, "abbe_number": null, "onset_of_direct_absorption_at_1_per_μm_eV": 0.81, "onset_above_band_gap_eV": 0.34, "onset_of_direct_absorption_at_10_per_μm_eV": 1.91, "direct_absorption_at_589_nm_per_μm": 15, "efficiency_of_an_ideal_solar_cell_0.5_μm_thick_by_direct_absorption_percent": 10.2}, "ground_state": {"method": "r²SCAN", "program": "dft", "energy_above_hull_meV_per_atom": 15, "magnetic_order": "none"}, "notes_on_the_results": {"notes": ["Every transition is moved up by 0.39 eV, which makes the least direct gap 0.73 eV, as in HSE06. The band gap in HSE06 is 0.46 eV, and without phonons nothing is absorbed between the two.", "The transition across r²SCAN's least direct gap, at Γ, is allowed: its Kane energy 2|p|²/m is 4.30 eV, as a mean over polarisations (6.4 across c and 0.00 along c). That is summed over the 2 transitions within about 0.03 eV of the lowest.", "Some polarisation reaches 1 per μm at 0.76 eV, and at 0.98 eV all of them do, a spread of 0.22 eV. By axis, it is first reached at 0.76 eV across c and 0.98 eV along c.", "Up to 8 eV, the mean ε₂, smoothed, has a peak of 21 at 4.5 eV.", "Light of 589 nm lies above the direct gap, so the index there is the real part of a complex one, which we haven't tested and which can change fast with the wavelength. The mean index doesn't rise from 656 nm to 486, where it is 3.87 and 3.62, so it has no Abbe number.", "Sunlight (AM1.5G) offers 66.8 mA/cm² above the band gap of 0.46 eV, of which a film 500 nm thick on a mirror, with no reflection at its front, absorbs 54.0 by direct transitions. With only the radiative loss of a perfect absorber with that gap, a film's efficiency would be 10.2%. That is as uncertain as the absorption near the edge.", "The shift exceeds the gap that it corrects, so the strength of the absorption near the edge is uncertain.", "Spin–orbit coupling, which is left out, narrows the least direct gap by 0.11 eV, and may move the onsets by as much.", "The onsets share the error of HSE06's gap. In our tests on 27 semiconductors to which it gave under 1 eV, HSE06 missed the measured gap by 0.2 eV on average.", "The remaining notes are on the crystal's structure and ground state.", "In r²SCAN, a gap as narrow as this crystal's is often half the real one, or less."]}, "run_times": {"this_property": ["HSE06 single point with band energies, 2 runs (8 atoms, 5×5×5 k-mesh): 76 s (bands at 3 k-points) and 78 s (bands at 2 k-points) on 16 vCPUs (AMD EPYC).", "r²SCAN single point with independent-particle optics, 2 runs (8 atoms, 392 k-points): 21 s (1 k-point for the optics, 11 empty bands) and 4.2 min (33 empty bands) on 4 vCPUs (AMD EPYC).", "Together these used 59 vCPU-minutes."]}}